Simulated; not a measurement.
{"formula": "KVOF3", "space_group": "C2/m", "property": "refractive index and optical absorption", "method": {"name": "r²SCAN+U by independent particles, moved to HSE06's gap, without excitons, local fields, phonons or spin–orbit coupling", "program": "dft", "known_error": "We have no test on magnets, and in our tests on 54 other crystals with direct gaps over 1.2 eV, it missed the refractive index measured below the gap by 3% on average."}, "notes": ["In a magnet one shift for all transitions is crude, and those within an ion's own shell, which colour many such crystals, are missing.", "The onsets share the error of HSE06's gap. In our tests on seven magnetic oxides of Ti or V, HSE06's gap was 0.9 to 2.2 eV wider than the measured one.", "Coordinates of k are in the reciprocal axes of the conventional cell.", "The remaining notes are on the crystal's structure and ground state.", "In our tests on five chlorides and bromides, the gap in r²SCAN with a U was up to 1.5 eV too narrow. We have tested no fluoride, whose gap may be several eV too narrow.", "r²SCAN+U can choose the wrong magnetic order, or give one to a crystal that really has none.", "A U can give moments to a compound with one d electron that really has none, as it does the metal SrVO₃, and VO₂, whose ions really pair."], "values": {"refractive_index_at_long_wavelengths": 1.57, "electronic_permittivity": 2.48, "refractive_index_at_589_nm": 1.59, "refractive_index_at_589_nm_by_polarisation": {"along b": 1.49, "at 5° from c": 1.51, "nearly perpendicular to the bc plane": 1.75}, "birefringence_at_long_wavelengths": 0.244, "birefringence_at_589_nm": 0.261, "abbe_number": 48, "onset_of_direct_absorption_at_1_per_μm_eV": 4.37, "onset_above_band_gap_eV": 0.01, "onset_of_direct_absorption_at_10_per_μm_eV": 6.89, "direct_absorption_at_589_nm_per_μm": 0, "efficiency_of_an_ideal_solar_cell_0.5_μm_thick_by_direct_absorption_percent": 0.0}, "structure": {"cell": {"a": 13.553, "b": 7.533, "c": 7.187, "beta": 104.49}, "sites": [["K", "4i", 0.11, 0, 0.2639], ["K", "4i", 0.3538, 0, 0.6419], ["V", "8j", 0.1446, 0.254, 0.817], ["O", "8j", 0.0248, 0.2882, 0.7767], ["F", "4i", 0.1401, 0, 0.8805], ["F", "4i", 0.3126, 0, 0.2283], ["F", "8j", 0.1671, 0.1977, 0.5777], ["F", "8j", 0.1895, 0.287, 0.095]], "relaxed_in": "r²SCAN+U (U = 1 eV on V)", "starting_structure": "a calculated one from the Materials Project"}, "ground_state": {"method": "r²SCAN+U", "program": "dft", "energy_above_hull_meV_per_atom": 0, "magnetic_order": "antiferromagnetic"}, "notes_on_the_results": {"notes": ["Every transition is moved up by 1.83 eV, which makes the least direct gap 4.37 eV, as in HSE06. That is also its band gap, to within 0.02 eV.", "The transition across r²SCAN+U's least direct gap, at a point near k = (0.21, 0.49, −0.22), is forbidden or nearly so: its Kane energy 2|p|²/m is under 0.01 eV. No transition at that point up to 3.0 eV higher has a mean Kane energy of 1 eV.", "The polarisations' onsets lie close together: their spread, from where one reaches 1 per μm to where all do, is 0.07 eV.", "Up to 11 eV, the mean ε₂, smoothed by 0.1 eV, has peaks of 2.8 at 7.3 eV, 3.1 at 8.2 eV, 3.2 at 9.5 eV and 2.8 at 10.4 eV."]}, "run_times": {"this_property": ["HSE06 single point with band energies (24 atoms, 24 k-points, bands at 6 k-points, spin-polarised): 34 s on 16 vCPUs (AMD EPYC).", "r²SCAN+U single point with independent-particle optics (24 atoms, 120 k-points, 60-point k-mesh for the optics, 193 bands, k·p interpolation between the k-points, spin-polarised): 2.0 min on 16 vCPUs (AMD EPYC).", "r²SCAN+U single point with independent-particle optics (24 atoms, 120 k-points, 1 k-point for the optics, 59 empty bands, spin-polarised): 75 s on 16 vCPUs (AMD EPYC).", "Together these used 62 vCPU-minutes."]}}